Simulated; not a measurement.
{"formula": "C14H12FNO2", "space_group": "Pc", "property": "refractive index and optical absorption", "method": {"name": "r²SCAN+rVV10 by independent particles, moved to HSE06's gap, without excitons, local fields, phonons or spin–orbit coupling", "program": "dft", "known_error": "In our tests on three crystals of molecules or rare-gas atoms the refractive index was 6 to 9% too high, partly because their relaxed cells are denser than the measured ones."}, "notes": ["Local fields, which are strong in a molecule or a molecular ion, would lower the index most along its bonds, and can halve the birefringence, though they hardly changed a carbonate's.", "The onsets rest on HSE06's gap, which is too narrow in such crystals, and leave out excitons, which lower a real edge and so take back much of that error, or reverse it. In our two tests, that gap lay 0.3 and 0.4 eV above the measured edge of absorption.", "Coordinates of k are in the reciprocal axes of the conventional cell.", "The remaining notes are on the crystal's structure and ground state.", "In a crystal of molecules, the gap in r²SCAN+rVV10 was typically 35 to 45% narrower than by G₀W₀ in our tests."], "caution": "Some of these results are doubtful; see the notes after them.", "values": {"refractive_index_at_long_wavelengths": 1.84, "electronic_permittivity": 3.44, "refractive_index_at_589_nm": 1.93, "refractive_index_at_589_nm_by_polarisation": {"along b": 1.59, "nearly perpendicular to the ab plane": 1.84, "at 9° from a": 2.35}, "birefringence_at_long_wavelengths": 0.595, "birefringence_at_589_nm": 0.762, "abbe_number": 11, "onset_of_direct_absorption_at_1_per_μm_eV": 3.66, "onset_above_band_gap_eV": 0.04, "onset_of_direct_absorption_at_10_per_μm_eV": 3.66, "direct_absorption_at_589_nm_per_μm": 0, "efficiency_of_an_ideal_solar_cell_0.5_μm_thick_by_direct_absorption_percent": 0.6}, "structure": {"cell": {"a": 13.068, "b": 6.975, "c": 6.174, "beta": 97.64}, "sites": [["C", "2a", 0, 0.1548, 0], ["C", "2a", 0.0189, 0.3174, 0.5929], ["C", "2a", 0.0958, 0.166, 0.932], ["C", "2a", 0.1051, 0.2492, 0.7282], ["C", "2a", 0.2197, 0.3579, 0.4861], ["C", "2a", 0.4435, 0.2517, 0.0462], ["C", "2a", 0.4498, 0.174, 0.842], ["C", "2a", 0.5282, 0.3259, 0.1775], ["C", "2a", 0.5453, 0.1711, 0.767], ["C", "2a", 0.6238, 0.3189, 0.1027], ["C", "2a", 0.6332, 0.2404, 0.8973], ["C", "2a", 0.8119, 0.1997, 0.9401], ["C", "2a", 0.9108, 0.2156, 0.8659], ["C", "2a", 0.9214, 0.2943, 0.6579], ["H", "2a", 0.0243, 0.3816, 0.4352], ["H", "2a", 0.1648, 0.1135, 0.0307], ["H", "2a", 0.1788, 0.7089, 0.8396], ["H", "2a", 0.1954, 0.5067, 0.4967], ["H", "2a", 0.3024, 0.352, 0.4807], ["H", "2a", 0.381, 0.1167, 0.7467], ["H", "2a", 0.5193, 0.3883, 0.3347], ["H", "2a", 0.5533, 0.8885, 0.108], ["H", "2a", 0.6912, 0.3788, 0.201], ["H", "2a", 0.7765, 0.3144, 0.5985], ["H", "2a", 0.8105, 0.8465, 0.6094], ["H", "2a", 0.9919, 0.904, 0.6595], ["O", "2a", 0.2023, 0.2555, 0.6777], ["O", "2a", 0.8381, 0.3462, 0.521], ["N", "2a", 0.7274, 0.2379, 0.8131], ["F", "2a", 0.351, 0.2531, 0.1221]], "relaxed_in": "r²SCAN+rVV10", "starting_structure": "a measured one from the Crystallography Open Database"}, "ground_state": {"method": "r²SCAN+rVV10", "program": "dft", "energy_above_hull_meV_per_atom": 253, "magnetic_order": "none"}, "notes_on_the_results": {"notes": ["Every transition is moved up by 0.72 eV, which makes the least direct gap 3.66 eV, as in HSE06. The band gap in HSE06 is 3.62 eV, and without phonons nothing is absorbed between the two.", "The transition across r²SCAN+rVV10's least direct gap, at a point near k = (0, 0.32, 0), is allowed: its Kane energy 2|p|²/m is 1.18 eV, as a mean over polarisations. Another strong transition lies only 0.12 eV higher, and isn't counted.", "The polarisations' onsets lie close together: their spread, from where one reaches 1 per μm to where all do, is 0.05 eV.", "Up to 11 eV, the mean ε₂, smoothed by 0.1 eV, has 8 peaks, of which the lowest in energy and the most prominent are 11 at 3.8 eV, 2.0 at 5.1 eV, 3.9 at 6.1 eV and 2.8 at 6.9 eV.", "The mean indices, the absorption, its onsets and the efficiency are from n and k averaged over the three principal polarisations, whose permittivities are the eigenvalues of the complex tensor. The electronic permittivity is the mean of those eigenvalues in the static limit, and so needn't be the mean index squared.", "At photon energies where a polarisation has a negative ε₁ and an ε₂ under 0.05, it reflects light and hardly absorbs it, so its k counts as zero in the absorption, the onsets and the efficiency.", "The remaining notes are on the crystal's structure and ground state.", "Its volume ends 7% smaller than in the measured structure from which it began. The calculation leaves out thermal and zero-point expansion."]}, "run_times": {"this_property": ["HSE06 single point with band energies (60 atoms, 24 k-points, bands at 5 k-points): 41 s on 32 vCPUs (Intel Xeon).", "r²SCAN+rVV10 single point with independent-particle optics (60 atoms, 36 k-points, 18-point k-mesh for the optics, 231 bands, k·p interpolation between the k-points): 64 s on 16 vCPUs (Intel Xeon).", "r²SCAN+rVV10 single point with independent-particle optics (60 atoms, 36 k-points, 1 k-point for the optics, 83 empty bands): 26 s on 16 vCPUs (AMD EPYC).", "Together these used 46 vCPU-minutes."]}}